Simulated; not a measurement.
{"formula": "Ti5AlSb3", "space_group": "P6_3/mcm", "property": "Mössbauer parameters", "of": {"nucleus": "121Sb"}, "method": {"name": "r²SCAN", "program": "dft", "known_error": "In our tests its isomer shifts missed 16 measured ones by 0.5 mm/s on average, and its quadrupole couplings missed 83 measured ones of various elements, three of them Sb's, by 10% in the median."}, "notes": ["The parameters are for atoms at rest. Velocities are for the γ ray of 37.13 keV. The coupling is eQVzz, for the ground level's tabulated quadrupole moment Q of −543 mb (Stone, IAEA, INDC(NDS)-0833, 2021).", "The isomer shift is against InSb, from the density at the nucleus by a straight line that is fitted to the measured shifts of 16 sites. In our tests that line put InSb itself at +0.47 mm/s, and not at zero. How well it ranks similar crystals hasn't been tested.", "Spin–orbit coupling is left out, which can move the gradients at and beside Sb. In our tests it moved some heavy elements' by next to nothing, and Bi's in Bi₂Se₃ by over half."], "values": {"sites": {"Sb": {"isomer_shift_mm_per_s": 1.91, "quadrupole_coupling_mm_per_s": 3.56, "Vzz_1e21_V_per_m2": -8.11, "asymmetry": 0.31, "Vzz_axis": "at right angles to c"}}}, "structure": {"cell": {"a": 8.22, "c": 5.507}, "sites": [["Ti", "4d", "1/3", "2/3", 0], ["Ti", "6g", 0.2723, 0, 0.25], ["Al", "2b", 0, 0, 0], ["Sb", "6g", 0.6139, 0, 0.25]], "relaxed_in": "r²SCAN", "starting_structure": "a guess, made by putting other elements into another crystal's structure, and relaxing or resizing it with learned potentials"}, "ground_state": {"method": "r²SCAN", "program": "dft", "energy_above_hull_meV_per_atom": 0, "magnetic_order": "none"}, "notes_on_the_results": {"notes": ["By Löwdin's projections, Sb's valence shell holds 1.52 s and 3.72 p electrons, of which the p orbital along the axis of Vzz holds 1.32 electrons, and the two across it 1.20 each on average. These counts move charge from anions to cations, so they compare only between sites with like neighbours, and to about 0.03 electron. In our tests an imbalance of under 0.2 electron followed the gradient poorly. In a few test crystals an s electron was worth about −19 mm/s of shift, and a p electron +1."]}, "run_times": {"this_property": ["r²SCAN single point with electric field gradients (18 atoms, 768 k-points): 22 s on 16 vCPUs (AMD EPYC).", "r²SCAN single point with electric field gradients (18 atoms, 324 k-points): 30 s on 4 vCPUs (AMD EPYC).", "r²SCAN single point (18 atoms, 324 k-points): 48 s on 4 vCPUs (AMD EPYC).", "Together these used 11 vCPU-minutes."]}}